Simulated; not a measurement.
{"formula": "ZnTe", "space_group": "P6_3mc", "property": "point defect", "of": {"defect": "Te vacancy"}, "method": {"name": "DD-RSH-CAM supercell at one k-point, with the atoms held where r²SCAN+rVV10 left them after a search in PBEsol, and corrected for its size", "program": "VASP 6.6.1, with our DFT code for the band gap and the permittivities, and pydefect 0.10.1 for the correction", "known_error": "Seven anion vacancies' levels were 0.2 eV from measured ones on average."}, "notes": ["Charges from +2 to −4 were calculated, in a supercell of 48 atoms whose images lie 11.1 Å apart. There, at one mean-value k-point, away from Γ, VASP relaxed 21 defect structures with PBEsol, and then, with r²SCAN+rVV10, the best at each charge that the defect held. A relaxation stops, often at its first step in the second functional, once it is predicted to gain under 4 meV more in the first or 8 meV in the second, and that gain is counted. One that runs out of steps may have up to 50 meV left. The size correction (after Kumagai and Oba) uses a static permittivity of 9.8 to 10.3 by axis.", "VASP then ran DD-RSH-CAM on seven of the defect's structures and on the perfect cell, with the atoms held. Those are the states that were stable in r²SCAN or might become so, and the hybrid hasn't tested any other charge. The valence-band top is the perfect cell's highest level, moved by r²SCAN's step from its k-point to the true top, and the gap of 2.8 eV is DD-RSH-CAM's by our DFT code. These values leave out spin–orbit coupling, which narrows the ground state's gap by 0.28 eV. DD-RSH-CAM's share of exact exchange falls from 100% at short range to 13% at long range, which is the inverse of the crystal's electronic permittivity, and is half way between at 0.4 Å.", "Only the nearest neighbours are listed, so longer bonds may be left out.", "The remaining notes are on the crystal's structure and ground state.", "A real form can lie above another if it is made at high pressure or temperature. DFT can also misrank two forms, as r²SCAN puts rutile above anatase, and hcp Co above bcc.", "The gap in r²SCAN+rVV10 is typically 20 to 30% too narrow, by our tests.", "With spin–orbit coupling a gap in r²SCAN+rVV10 is usually too narrow, so it needn't be nearer the real one than the gap without."], "structure": {"cell": {"a": 4.288, "c": 7.065}, "sites": [["Zn", "2b", "1/3", "2/3", 0], ["Te", "2b", "1/3", "2/3", 0.3732]], "relaxed_in": "r²SCAN+rVV10", "starting_structure": "a measured one from the Crystallography Open Database"}, "values": {"host_band_gap_eV": 2.84, "stable_charges": [2, 0, -2], "further_charges_may_be_stable": true, "transition_levels": [{"charges": "+2/0", "above_valence_band_eV": 1.04, "below_conduction_band_eV": 1.8}, {"charges": "0/-2", "above_valence_band_eV": 1.79, "below_conduction_band_eV": 1.05}]}, "ground_state": {"method": "r²SCAN+rVV10", "program": "our DFT code", "energy_above_hull_meV_per_atom": 6, "magnetic_order": "none"}, "notes_on_the_results": {"notes": ["The study in r²SCAN has these doubts. A charge more negative than −2 would be unusual for this defect, and isn't counted. Its last electrons may be trapped on the host's atoms beside it. With the Fermi level at the conduction-band bottom, Zn on Te's site and a distant vacancy of Zn together cost 0.8 eV less, so there this vacancy may turn into such a pair. Whether a charge more negative than −2 is stable isn't known, since that turns on an energy that this method can't give. The hybrid ran only on its structures, so a level beside a charge of −3 isn't settled here either.", "As the Fermi level rises through the gap, the defect's charge goes from +2 to 0, then −2. (+2/0) lies 1.04 eV above the valence-band top and 1.80 eV below the conduction-band bottom. It takes more than one electron at once (negative U), and there the charge +1 lies 0.42 eV higher. (0/−2) lies 1.79 eV above the valence-band top and 1.05 eV below the conduction-band bottom. It takes more than one electron at once (negative U), and there the charge −1 lies 0.24 eV higher.", "Counting from the valence-band top, the study from r²SCAN+rVV10's energies, in HSE06's gap of 2.3 eV, has (+2/0) at 0.76 eV; (0/−2) at 1.46 eV; (−2/−3) at 2.31 eV. That puts (+2/0) 1.58 eV, (0/−2) 0.88 eV and (−2/−3) 0.03 eV below HSE06's conduction-band bottom. Not all of that study's levels are settled.", "At a charge of +2, its 4 nearest Zn (at first 2.63 Å away) move about 0.6 Å outwards. At a charge of 0, one Zn atom nearby moves 1.2 Å towards the site, and then has 1 Zn at 2.45 Å and 2 Te at 2.79 Å. At a charge of −2, one Zn atom nearby moves 1.5 Å towards the site, and then has 1 Zn at 2.44 Å and 2 Te at 2.88 to 2.92 Å, while one other Zn atom moves 1.4 Å towards the site.", "The remaining notes are on the crystal's structure and ground state.", "The crystal lies 6 meV per atom above another structure of this formula, a measured one (COD 1540181) in space group F-43m."]}, "run_times": {"this_property": ["Our DFT code, r²SCAN DFPT permittivity and Born charges with their ground state (4 atoms, 196 k-points, 600-point k-mesh for the density and further k-points of its own for the field's response): 37 s on 4 vCPUs (AMD EPYC).", "Our DFT code, RPA@r²SCAN dielectric matrix at one q-point with its ground state (4 atoms, 2×2×2 k-mesh, 1,010 empty bands, 150 eV screening cutoff): 9 s on 16 vCPUs (AMD EPYC).", "Our DFT code, DD-RSH-CAM single point (4 atoms, 108 k-points): 12 s on 16 vCPUs (Intel Xeon 6975P-C).", "Our DFT code, DD-RSH-CAM's screened stand-in single point with band energies (4 atoms, 108 k-points, bands at 2 k-points): 27 s on 16 vCPUs (AMD EPYC).", "Our DFT code, r²SCAN single point, 2 runs (4 atoms): 5 s (108 k-points) and 8 s (486 k-points) on 4 vCPUs (AMD EPYC).", "Our DFT code, r²SCAN single point with band energies, 3 runs (4 atoms): from 5 s (108 k-points, bands at 3 k-points) to 9 s (108 k-points, bands at 64 k-points) on 4 vCPUs (AMD EPYC), summing to 21 s.", "Our DFT code, HSE06 single point with band energies (4 atoms, 108 k-points, bands at 2 k-points): 36 s on 16 vCPUs (AMD EPYC).", "Our DFT code, r²SCAN DFPT Γ-point phonons, permittivity and Born charges with their ground state (4 atoms, 196 k-points, 600-point k-mesh for the density and further k-points of its own for the field's response): 79 s on 4 vCPUs (AMD EPYC).", "pydefect, finite-size charge corrections, 30 runs: 2 to 3 s each on 4 vCPUs, summing to 64 s.", "Its runs, timed or not, include those on the perfect crystal, and the semilocal search for the defect's structures."]}}